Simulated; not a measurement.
{"formula": "La8RuCu2", "space_group": "C2/m", "property": "Bader charges", "method": {"name": "r²SCAN, with Bader's analysis of the density", "program": "our DFT code", "known_error": "In our tests on over 100 crystals, our DFT code's and VASP's mean charges of an element differed by 0.01 e in the median, and by about 0.3 e at most, in perchlorates, where our DFT code's match a calculation with all the electrons."}, "notes": ["Sites are numbered by element in the order of the structure's list, and are given only where an element's atoms differ by 0.05 e or more.", "A Bader charge is not an oxidation state: in a salt it's usually smaller, and in an alloy it also counts how the atoms share the space.", "Our own script averages the atoms' charges, and gives any maximum of the density on a bond between two like atoms of a non-metal or metalloid to those atoms.", "Electrons between the atoms, as in an electride, count as an atom's unless the density has a maximum there."], "values": {"mean_charges_e": {"La": 0.66, "Ru": -2.03, "Cu": -1.61}, "charges_of_unlike_sites_e": {"La1": 0.32, "La2": 0.9, "La3": 0.59, "La4": 0.82}, "mean_basin_volumes_Å3": {"La": 29.5, "Ru": 32.2, "Cu": 29.4}}, "structure": {"cell": {"a": 17.852, "b": 4.974, "c": 7.376, "beta": 92.55}, "sites": [["La", "4i", 0.0911, 0, 0.4626], ["La", "4i", 0.1516, 0, 0.982], ["La", "4i", 0.2876, 0, 0.6633], ["La", "4i", 0.4806, 0, 0.2234], ["Ru", "2a", 0, 0, 0], ["Cu", "4i", 0.3085, 0, 0.2675]], "relaxed_in": "r²SCAN", "starting_structure": "a calculated one from the Alexandria database"}, "ground_state": {"method": "r²SCAN", "program": "our DFT code", "energy_above_hull_meV_per_atom": 66, "magnetic_order": "none"}, "run_times": {"this_property": ["Our DFT code, r²SCAN single point with Bader charges (11 atoms, 288 k-points): 25 s on 16 vCPUs (AMD EPYC)."]}}